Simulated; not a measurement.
{"formula": "CrFe2As6", "space_group": "P2/m", "property": "altermagnetism and spin splitting", "method": {"name": "r²SCAN", "program": "dft", "known_error": "Its classing of a given order agreed with a second analysis for all 137 antiferromagnets in our tests, so it is as sure as the calculated order and structure."}, "notes": ["These values belong to the calculated collinear order, which may well not be the real one, and another order would have others.", "The remaining notes are on the crystal's structure and ground state.", "r²SCAN puts the magnetic metals Cr, Fe and Co too low in energy beside many of their compounds, so one that has been made can seem unstable, most of all where that element is among its competing phases.", "r²SCAN can give a metal moments that are too large, or that the real one lacks, and can choose the wrong order."], "caution": "The crystal's structure or ground state is in some doubt; see the notes after the results.", "structure": {"cell": {"a": 5.324, "b": 2.953, "c": 18.356, "beta": 90.01}, "sites": [["Cr", "2m", 0.0001, 0, 0.6687], ["Fe", "1a", 0, 0, 0], ["Fe", "1h", 0.5, 0.5, 0.5], ["Fe", "2n", 0.4963, 0.5, 0.8377], ["As", "2m", 0.1799, 0, 0.1183], ["As", "2m", 0.1811, 0, 0.458], ["As", "2m", 0.18, 0, 0.7953], ["As", "2n", 0.3208, 0.5, 0.956], ["As", "2n", 0.3355, 0.5, 0.2834], ["As", "2n", 0.3368, 0.5, 0.6215]], "relaxed_in": "r²SCAN", "starting_structure": "a calculated one from the Materials Project"}, "values": {"is_altermagnet": false, "largest_spin_moment_within_a_sphere_μB": 2.48}, "ground_state": {"method": "r²SCAN", "program": "dft", "energy_above_hull_meV_per_atom": 20, "magnetic_order": "antiferromagnetic"}, "notes_on_the_results": {"notes": ["In the calculated order, spins are opposed in all of the Cr–Cr pairs at 2.95 Å and in all of the Fe1–Fe1 pairs at 2.95 Å. An element's sites are numbered as they come in the structure. The real crystal's pattern can be another.", "It isn't an altermagnet, since a translation takes one spin's atoms to the other's, which makes the two spins' bands the same at every k-point. None of the orders that were searched is one.", "The remaining notes are on the crystal's structure and ground state.", "In its magnetic order, a distortion shifts atoms by up to 0.01 Å, which is averaged out in the structure that is given."]}}